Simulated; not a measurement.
{"fragment": "N", "formula": "N", "covered_by": "acac*, 4 in the cell, or 2.3 a nm²", "abbreviations": {"acac": "acetylacetonate, C5H7O2"}, "face": "Mo(110)", "about": "Part of a network of reactions for the thermal atomic layer deposition of Mo on itself. The slab was cut from the crystal at rev-vdW-DF2's lattice (a = 3.149 Å), and is 6.7 Å thick, with its lowest 50% of atoms held. In rev-vdW-DF2's tests of this slab with Cl, CO and an adatom, a finer k-mesh than the energies' moved an energy of adsorption by up to 0.03 eV (1.5%), a wider cell (where the site was the same) by 0.02 eV (0.8%), and more held layers by 0.02 eV (0.9%), where the percentages are of those energies' mean size. ", "method": "Plane-wave PAW DFT in our DFT code. rev-vdW-DF2 made the structures and vibrations, from starts that learned potentials proposed, and r²SCAN+rVV10, optB88-vdW and RPBE are single points on those structures. optB88-vdW is close kin to rev-vdW-DF2, so their agreement shows little. RPBE has no dispersion, so it binds large fragments too weakly, to the slab and to each other. A star marks what is adsorbed. Energies are electronic, with no zero-point energy unless they say so. PET-MAD ran with D3 dispersion. The slab is Mo100, with its lowest 50 atoms held, in a cell of 1.75 nm² by 25 Å, with a dipole correction. Its k-mesh is 2×2 shifted for structures and 3×3 for energies, which are extrapolated from a Gaussian smearing of 0.2 eV. Each energy had a search for lower electronic states. rev-vdW-DF2's also tested for a magnet, and the other methods have spin only where it found one. In a bond or a structure the slab's atoms are marked (s) and the layer's (l), and z is from the slab's highest atom under the layer alone. Atoms count as bonded within 1.22 times the sum of their covalent radii plus 0.1 Å, and hollows of different stacking aren't told apart. Wavenumbers are with the slab held still, so by the reduced mass the stretch of a bond to one of its atoms is too low, by up to about half where that atom is much the lighter. The layer is held still too, so the stretch of a heavy atom's bond to one of its light atoms can be several times too low. The layer's copies are spectators, and whatever the equation names is added to them. Every structure has that same count, which stay whole on the slab but are arranged anew, and its energy is taken against the layer alone, as its own search arranged it, which needn't be the lowest way. What is added can squeeze the spectators into the rest of a small cell, which can cost more than on a wide face at this coverage. Only a metal atom that is added, bare or in a complex, may bond to spectators, and not if one of its ligands is their like. Any other bond to one counts as another species, and so as another step. Whether such a layer would form, or last at a process's temperature, isn't tested here.", "the_layer_alone_in_rev-vdW-DF2": {"copies_by_their_bonds": {"C to 1 Mo (×2); C to 2 Mo; O to 2 Mo (×2)": 3, "C to 2 Mo (×3); O to 2 Mo; O to 3 Mo": 1}}, "known_errors": ["Against 9 binding energies of H, O and small molecules on Ru, Rh and Ir, derived from measurements, the mean absolute error was 0.33 eV (29% of the mean size) in rev-vdW-DF2, 0.49 (43%) in r²SCAN+rVV10, 0.33 (29%) in optB88-vdW and 0.29 (25%) in RPBE. In rev-vdW-DF2, all of them were too strong. RPBE's error is mostly that of NH₃ and two alkanes, which it binds too weakly or not at all. In rev-vdW-DF2, 7 differences between them of over 0.2 eV (0.61 on average) were 25% off, and 100% had the right sign. So rev-vdW-DF2 missed our pass mark (0.2 eV and 25%, with differences under 50% off and 85% right in sign). Trends between faces are barely tested. No measured case had a halogen, a precursor or a large ligand, or was on Mo or a compound.", "That check is of clean faces. Among spectators only two values were checked, water's binding among O on Ru and CO's barrier to burning among O on Rh (with 0.44 of a layer, against the measured 0.5), and the mean absolute error was 0.18 eV (20% of the mean size) in rev-vdW-DF2, 0.33 (37%) in r²SCAN+rVV10, 0.18 (21%) in optB88-vdW and 0.27 (30%) in RPBE. These are too few for a pass.", "A lower arrangement may exist. A fragment that is no step's reactant has seldom had such a start.", "Of 161 random states and tops on covered faces, a search twice as long from another seed found one lower by over 0.1 eV for 29 (18%), by 1.12 eV at most, and only a higher one for 25. It found one for 1 of the 2 that had none.", "In 14 random cases with no spin in the narrower cells, VASP's r²SCAN+rVV10 gave the saddles' heights over their two ends within 0.008 eV of this program's on average (1.0% of their mean size), and 0.04 eV at worst."], "search": "The learned potential PET-MAD relaxed 73 starts, and then 32 changes to the lowest. Some were set aside, as a spectator broke up (10 starts). Another learned potential relaxed the lowest again. DFT relaxed 4 of the proposed structures.", "reaction": "NH3(g) → N* + 1.5 H2(g)", "its_energy_eV": {"covered": {"rev-vdW-DF2": -0.91, "r²SCAN+rVV10": -0.98, "optB88-vdW": -0.92, "RPBE": -0.47, "range": "0.51 eV, 62% of their mean size (0.07 eV without RPBE)", "signs": "agree"}, "clean": {"rev-vdW-DF2": -0.95, "r²SCAN+rVV10": -0.95, "optB88-vdW": -1.01, "RPBE": -0.59}}, "rise_from_the_clean_face_eV": {"rev-vdW-DF2": 0.03, "r²SCAN+rVV10": -0.03, "optB88-vdW": 0.09, "RPBE": 0.12, "range": "0.15 eV, of values near zero (0.12 eV without RPBE)", "signs": "too near zero to tell"}, "in_rev-vdW-DF2": {"bonded": "N to 4 Mo", "bonded_on_the_clean_face": "N to 3 Mo", "bonds_to_the_slab_Å": {"N1–Mo(s)": [1.96, 1.96, 2.33, 2.4]}, "bader_charge_e": -1.23, "work_function_eV": {"the_layer_alone": 3.74, "with_it": 3.72}, "wavenumbers_cm-1": "214 502 535", "to_the_nearest_spectators_Å": ["N1–H(l) 2.55", "N1–C(l) 3.00", "N1–H(l) 3.75"], "structure_Å": "N1 0.00 0.00 1.00; Mo(s) -0.95 -1.30 -0.11; Mo(s) -1.74 1.30 -0.02; Mo(s) 1.79 -1.21 0.13; Mo(s) 0.98 1.29 -0.10; H(l) 0.12 1.70 2.90; C(l) 1.84 -2.08 2.14; H(l) -3.39 0.14 2.61"}, "notes": ["Some of the clean face's values are from a cell of another width."], "run_times": ["a search for a fragment's layers with the learned potential PET-MAD (212 atoms): 4,289 s on 16 vCPUs (AMD EPYC).", "anneals by molecular dynamics, and relaxations with a learned potential, and not DFT (156 atoms): 136 s on one shared H100.", "relaxations with a learned potential, and not DFT, 2 runs (156 to 157 atoms): 3 s each on one shared H100.", "rev-vdW-DF2 relaxation of a slab in our DFT code, 9 runs (156 to 157 atoms): 302 to 1,318 s each on 16 vCPUs (AMD EPYC, Intel Xeon).", "a run of our DFT code that needed more memory, 3 runs (156 to 157 atoms): 304 to 1,009 s each on 16 vCPUs (AMD EPYC, Intel Xeon).", "rev-vdW-DF2 single point on a slab in our DFT code, with a search for lower electronic states, 3 runs (156 to 157 atoms): 264 to 485 s each on 32 vCPUs (AMD EPYC).", "a search for a fragment's poses with the learned potential PET-MAD (101 atoms): 94 s on 16 vCPUs (Intel Xeon).", "a search for a fragment's poses among spectators with the learned potential PET-MAD (157 atoms): 676 s on 16 vCPUs (AMD EPYC).", "r²SCAN+rVV10 single point on a slab in our DFT code, with a search for lower electronic states, 2 runs (156 to 157 atoms): 420 to 559 s each on 16 vCPUs (AMD EPYC, Intel Xeon).", "optB88-vdW single point on a slab in our DFT code, with a search for lower electronic states, 2 runs (156 to 157 atoms): 172 to 179 s each on 16 vCPUs (AMD EPYC).", "RPBE single point on a slab in our DFT code, with a search for lower electronic states, 2 runs (156 to 157 atoms): 99 to 149 s each on 16 vCPUs (AMD EPYC).", "rev-vdW-DF2 single point on a slab in our DFT code, with a search for lower electronic states (156 atoms): 78 s on 16 vCPUs (AMD EPYC).", "rev-vdW-DF2 force constants of an adsorbate by finite differences in our DFT code (157 atoms): 711 s on 16 vCPUs (Intel Xeon)."]}